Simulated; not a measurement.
{"formula": "KBaB5O9", "space_group": "P2_1/c", "property": "the gap and the moments in HISS, a hybrid with two range separations", "method": {"name": "a middle-range hybrid, starting from the crystal as relaxed in r²SCAN", "program": "dft", "run_in": "HISS", "in_general": "HISS has exact exchange only at middle range (Lucero et al., 2012). Spin–orbit coupling and zero-point motion are left out. Allowing for those, in our tests it usually beat HSE06 in main-group semiconductors above 1.5 eV (tetrahedral ones mostly within 0.3), copper and silver halides, and wide-gap ionic crystals, though there it stays too narrow. Narrower gaps were too wide, and transition-metal oxides' by up to 3 eV. The DFT code gives the levels and the moments, and our own scripts find the band edges among them.", "caveats": ["The authors of HISS fitted its three parameters partly to the band gaps of a small set of solids, and this crystal may have been among them."]}, "notes": ["The DFT code calculated the crystal as relaxed in r²SCAN, with no atom moved, in HISS, which has exact exchange only at middle range, on PBE: at most 36%, where two electrons are 0.8 Å apart, and none where they meet or are far apart."], "values": {"band_gap_by_HISS_in_eV": 7.64, "excess_of_the_least_direct_gap_over_the_band_gap_by_HISS_in_eV": 0.02}, "structure": {"cell": {"a": 6.69, "b": 14.509, "c": 8.482, "beta": 104.49}, "sites": [["K", "4e", 0.0335, 0.0856, 0.3411], ["Ba", "4e", 0.4079, 0.7273, 0.4442], ["B", "4e", 0.0457, 0.1537, 0.8599], ["B", "4e", 0.0847, 0.2443, 0.6185], ["B", "4e", 0.2968, 0.5617, 0.729], ["B", "4e", 0.3313, 0.1155, 0.7288], ["B", "4e", 0.42, 0.548, 0.1739], ["O", "4e", 0.0078, 0.1848, 0.0156], ["O", "4e", 0.0147, 0.7305, 0.7604], ["O", "4e", 0.0912, 0.5744, 0.6964], ["O", "4e", 0.2456, 0.1891, 0.6038], ["O", "4e", 0.2595, 0.1299, 0.8733], ["O", "4e", 0.2828, 0.0256, 0.6529], ["O", "4e", 0.361, 0.6356, 0.1486], ["O", "4e", 0.3691, 0.0264, 0.2698], ["O", "4e", 0.4372, 0.6313, 0.7273]], "relaxed_in": "r²SCAN", "starting_structure": "a measured one from the Crystallography Open Database"}, "notes_on_the_results": {"notes": ["Band gap (HISS): 7.64 eV, indirect, from a point near k = (0.25, 0.5, −0.25) to Γ. The least direct gap is 7.66 eV, at Γ. r²SCAN's own gap is 5.62 eV, from a point near k = (0.26, 0, 0.13) to Γ, and its least direct gap is 5.64 eV. Here k is in the reciprocal axes of the conventional cell."]}, "run_times": {"this_calculation": ["HISS single point with band energies (64 atoms, 8 k-points, bands at 5 k-points): 3.7 min on 32 vCPUs (AMD EPYC)."]}}